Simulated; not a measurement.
{"formula": "CrPd4Au", "space_group": "C2/m", "property": "magnetic moments under pressure", "method": {"name": "r²SCAN, from cells of slightly less and more volume with the shape and atoms relaxed, at 0 K", "program": "dft", "known_error": "In our tests of r²SCAN on three strongly magnetic metals, the net moment's fall with pressure was within 12% of the measured one in two of them, but three times too small in YFe₂, and in 29 crystals whose d ln m/d ln V was 1 or more, another meta-GGA found no magnetic order in half, and typically differed by a factor of two in the rest."}, "notes": ["The values leave out spin–orbit coupling.", "The remaining notes are on the crystal's structure and ground state.", "r²SCAN puts the magnetic metals Cr, Fe and Co too low in energy beside many of their compounds, so one that has been made can seem unstable, most of all where that element is among its competing phases.", "r²SCAN can give a metal moments that are too large, or that the real one lacks, and can choose the wrong order."], "values": {"log_moment_slope_with_log_volume": 0.54, "hydrostatic_bulk_modulus_GPa": 166}, "structure": {"cell": {"a": 4.805, "b": 8.383, "c": 4.797, "beta": 108.63}, "sites": [["Cr", "2a", 0, 0, 0], ["Pd", "4g", 0, 0.3329, 0], ["Pd", "4h", 0, 0.1648, 0.5], ["Au", "2d", 0, 0.5, 0.5]], "relaxed_in": "r²SCAN", "starting_structure": "a calculated one from the Alexandria database"}, "ground_state": {"method": "r²SCAN", "program": "dft", "energy_above_hull_meV_per_atom": 22, "magnetic_order": "antiferromagnetic"}, "notes_on_the_results": {"notes": ["With 2% less and more volume (steps of 0.02 in ln V), and the shape and atoms relaxed, in the same magnetic order, the pressure changes by +3.51 and −3.14 GPa, which is a bulk modulus of 166 GPa. Each 1% of volume changes a by 0.31%, b by 0.35% and c by 0.32%, and the angles too.", "The integral of the spin density's size, which is 0.69 μB per atom, changes by −1.10% when squeezed and by +1.07% when stretched, so d ln m/d ln V is 0.54."]}, "run_times": {"this_property": ["r²SCAN relaxation in a fixed cell, 9 runs (12 atoms, 512 k-points, spin-polarised): from 34 s to 68 s (both of those: 3 steps) on 16 vCPUs, summing to 7.2 min."]}}